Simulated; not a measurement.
{"formula": "AgCd2AlSe4", "space_group": "I-42m", "property": "second-order optical susceptibility", "method": {"name": "r²SCAN perturbation theory to third order, for the electrons at low frequency with the ions held, on the structure from r²SCAN+rVV10", "program": "The DFT code, with our own scripts for the figures over directions", "known_error": "The error of these figures isn't known, since our tests against measurement counted no such run."}, "notes": ["The response has local fields but no excitons, and keeps r²SCAN's own gap, which is about 1.3 eV on its k-mesh, though a mesh can miss the band edges.", "A direction in square brackets is a lattice vector's.", "The remaining notes are on the crystal's structure and ground state.", "r²SCAN+rVV10 puts Cu's and Ag's filled d levels too high, so such a compound's gap is typically 0.6 to 1.1 eV too narrow, and can close."], "caution": "Some of these results are doubtful; see the notes after them.", "structure": {"cell": {"a": 6.05, "c": 11.49}, "sites": [["Ag", "2a", 0, 0, 0], ["Cd", "4d", 0, 0.5, 0.25], ["Al", "2b", 0, 0, 0.5], ["Se", "8i", 0.2317, 0.2317, 0.3837]], "relaxed_in": "r²SCAN+rVV10", "starting_structure": "a calculated one, made by putting other elements into a structure from the Materials Project or the Crystallography Open Database and relaxing it with the learned potential PET-OMat"}, "values": {"powder_d_pm_per_V": null, "largest_d_with_pump_and_harmonic_polarised_alike_pm_per_V": null}, "ground_state": {"method": "r²SCAN+rVV10", "program": "dft", "energy_above_hull_meV_per_atom": 0, "magnetic_order": "none"}, "notes_on_the_results": {"notes": ["This run failed a check, so its figures are only in these notes, as calculated, and aren't given as values. The program's own bound on the numerical error of its third-order response, in r²SCAN, stayed over a quarter of the largest entry on the meshes that were tried.", "d = χ⁽²⁾/2 in pm/V, with x, y and z along a, b and c: d₁₄ = −20.3, and symmetry gives the rest.", "Kurtz and Perry's root mean square over orientations, as for a powder, is 17.2 pm/V. With the pump and its harmonic polarised alike, d reaches 23.5 pm/V, along [221].", "The electrons' refractive index at low frequency is 2.520 for light polarised across c and 2.488 along it. Miller's ratio, the powder's d over the cube of the mean susceptibility of 5.29, is 0.116 pm/V.", "The k-points, the basis and the real-space grids leave an error of up to about 84% of the largest entry of χ⁽²⁾. That is the program's own bound, whose part from the k-points was 2 to 25 times the true error in our tests."]}, "run_times": {"this_property": ["r²SCAN DFPT Raman tensors and χ⁽²⁾ with their ground state, 2 runs (8 atoms): 13 min (4×4×4 k-mesh, 6×6×6 k-mesh for the field's response in a reduced basis) and 73 min (5×5×5 k-mesh, 640-point k-mesh for the field's response in a reduced basis) on 16 vCPUs."]}}